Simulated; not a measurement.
{"formula": "Cs2Li2CeS4", "space_group": "C2/m", "property": "Bader charges", "method": {"name": "r²SCAN+rVV10, with Bader's analysis of the density", "program": "our DFT code", "known_error": "In our tests on over 100 crystals, our DFT code's and VASP's mean charges of an element differed by 0.01 e in the median, and by about 0.3 e at most, in perchlorates, where our DFT code's match a calculation with all the electrons."}, "notes": ["Sites are numbered by element in the order of the structure's list, and are given only where an element's atoms differ by 0.05 e or more.", "A Bader charge is not an oxidation state: in a salt it's usually smaller, and in an alloy it also counts how the atoms share the space.", "Our own script averages the atoms' charges, and gives any maximum of the density on a bond between two like atoms of a non-metal or metalloid to those atoms.", "The remaining notes are on the crystal's structure and ground state.", "r²SCAN leaves the 4f electron of trivalent Ce at the Fermi level, which can make an insulator a metal. A partly filled 4f shell has several states in r²SCAN, and a calculation can end in one that is up to 0.1 eV per atom above the lowest.", "The gap in r²SCAN+rVV10 is typically 20 to 30% too narrow, by our tests."], "caution": "The crystal's structure or ground state is in some doubt; see the notes after the results.", "values": {"mean_charges_e": {"Cs": 0.79, "Li": 0.87, "Ce": 1.96, "S": -1.32}, "charges_of_unlike_sites_e": {"S1": -1.4, "S2": -1.24}, "mean_basin_volumes_Å3": {"Cs": 36.3, "Li": 3.5, "Ce": 18.6, "S": 34.1}}, "structure": {"cell": {"a": 15.05, "b": 4.179, "c": 7.878, "beta": 108.66}, "sites": [["Cs", "4i", 0.1404, 0, 0.5626], ["Li", "4i", 0.3194, 0, 0.014], ["Ce", "2a", 0, 0, 0], ["S", "4i", 0.1897, 0, 0.145], ["S", "4i", 0.4818, 0, 0.2171]], "relaxed_in": "r²SCAN+rVV10", "starting_structure": "a calculated one from the Alexandria database"}, "ground_state": {"method": "r²SCAN+rVV10", "program": "our DFT code", "energy_above_hull_meV_per_atom": 0, "magnetic_order": "none"}, "notes_on_the_results": {"notes": ["The remaining notes are on the crystal's structure and ground state.", "Its Ce comes out tetravalent, with no moment, which is doubtful in a compound without N, O, F or Cl: in our tests Ce was trivalent in all 30 such compounds that had a gap and a measured structure, though most of their formulas ask for that. So the real crystal, if it exists, may have moments on Ce, and then a narrower gap or none, whatever the method's usual error."]}, "run_times": {"this_property": ["Our DFT code, r²SCAN+rVV10 single point with Bader charges (9 atoms, 200 k-points): 20 s on 16 vCPUs (Intel Xeon)."]}}